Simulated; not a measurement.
{"formula": "Tl3Bi2NpTe6", "space_group": "C2/m", "property": "Bader charges", "method": {"name": "r²SCAN+rVV10, with Bader's analysis of the density", "program": "our DFT code", "known_error": "In our tests on over 100 crystals, our DFT code's and VASP's mean charges of an element differed by 0.01 e in the median, and by about 0.3 e at most, in perchlorates, where our DFT code's match a calculation with all the electrons."}, "notes": ["A Bader charge is not an oxidation state: in a salt it's usually smaller, and in an alloy it also counts how the atoms share the space.", "Our own script averages the atoms' charges, and gives any maximum of the density on a bond between two like atoms of a non-metal or metalloid to those atoms.", "The values leave out spin–orbit coupling.", "The remaining notes are on the crystal's structure and ground state.", "A partly filled 5f shell has several states in r²SCAN, and a calculation can end in one that is up to 0.1 eV per atom above the lowest, with another gap and another ranking of the magnetic orders.", "The ground state's moments on neptunium are the spins alone, without the orbital moments that spin–orbit coupling brings. The real moments on neptunium, and their order, may be quite different, or they may vanish.", "The ground state's band edges weren't searched for again with spin–orbit coupling, so its gap with that may be too wide. The ground state's two gaps alone don't show whether spin–orbit coupling has inverted the bands.", "With moments on an open 5f shell, the gap in r²SCAN+rVV10 was typically one to two thirds of HSE06's in our tests, both without spin–orbit coupling, which may narrow them.", "With spin–orbit coupling a gap in r²SCAN+rVV10 is usually too narrow, unless the bands are inverted, so it needn't be nearer the real one than the gap without.", "r²SCAN+rVV10 can choose the wrong magnetic order, or give one to a crystal that really has none."], "caution": "The crystal's structure or ground state is in some doubt; see the notes after the results.", "values": {"mean_charges_e": {"Tl": 0.46, "Bi": 0.84, "Np": 1.65, "Te": -0.79}, "mean_basin_volumes_Å3": {"Tl": 32.0, "Bi": 26.9, "Np": 24.3, "Te": 41.4}}, "structure": {"cell": {"a": 7.819, "b": 13.542, "c": 8.391, "beta": 108.13}, "sites": [["Tl", "2a", 0, 0, 0], ["Tl", "4g", 0, 0.3345, 0], ["Bi", "4h", 0, 0.1663, 0.5], ["Np", "2d", 0, 0.5, 0.5], ["Te", "4i", 0.2396, 0, 0.7223], ["Te", "8j", 0.2423, 0.3328, 0.7246]], "relaxed_in": "r²SCAN+rVV10", "starting_structure": "a calculated one from the Alexandria database"}, "ground_state": {"method": "r²SCAN+rVV10", "program": "our DFT code", "energy_above_hull_meV_per_atom": 8, "magnetic_order": "antiferromagnetic", "kind_of_order_is_decided_in_this_method": false}, "notes_on_the_results": {"notes": ["The remaining notes are on the crystal's structure and ground state.", "Its orders lie further apart than couplings of spins could put them, mostly by their fillings of the 5f orbitals, so the order is in doubt."]}, "run_times": {"this_property": ["Our DFT code, r²SCAN+rVV10 single point with Bader charges, with its SCF unconverged (24 atoms, 60 k-points, spin-polarised): 11 min on 16 vCPUs (Intel Xeon).", "Our DFT code, r²SCAN+rVV10 single point with Bader charges (24 atoms, 60 k-points, spin-polarised): 7.1 min on 32 vCPUs (AMD EPYC).", "Together these used 6.7 vCPU-hours."]}}